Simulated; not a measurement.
{"formula": "LiY(CN2)2", "space_group": "Pbcn", "property": "Bader charges", "method": {"name": "r²SCAN, with Bader's analysis of the density", "program": "our DFT code", "known_error": "In our tests on over 100 crystals, our DFT code's and VASP's mean charges of an element differed by 0.01 e in the median, and by about 0.3 e at most, in perchlorates, where our DFT code's match a calculation with all the electrons."}, "notes": ["A Bader charge is not an oxidation state: in a salt it's usually smaller, and in an alloy it also counts how the atoms share the space.", "Our own script averages the atoms' charges, and gives any maximum of the density on a bond between two like atoms of a non-metal or metalloid to those atoms.", "The remaining notes are on the crystal's structure and ground state.", "The gap in r²SCAN is typically 20 to 30% too narrow, by our tests."], "values": {"mean_charges_e": {"Li": 0.92, "Y": 2.23, "C": 1.78, "N": -1.68}, "mean_basin_volumes_Å3": {"Li": 3.7, "Y": 12.9, "C": 6.9, "N": 18.6}}, "structure": {"cell": {"a": 9.826, "b": 7.037, "c": 6.069}, "sites": [["Li", "4c", 0, 0.0999, 0.25], ["Y", "4c", 0, 0.6398, 0.25], ["C", "8d", 0.2465, 0.1105, 0.5788], ["N", "8d", 0.1281, 0.3967, 0.0726], ["N", "8d", 0.1229, 0.1169, 0.5846]], "relaxed_in": "r²SCAN", "starting_structure": "a calculated one from the Materials Project"}, "ground_state": {"method": "r²SCAN", "program": "our DFT code", "energy_above_hull_meV_per_atom": 15, "magnetic_order": "none"}, "notes_on_the_results": {"notes": ["The remaining notes are on the crystal's structure and ground state.", "An estimate puts this formula's other structure higher. It rests on a stored DFT result in our DFT code's r²SCAN+rVV10, shifted by a fit to the scale of our DFT code's r²SCAN. Only the shift depends on a structure that a learned potential relaxed."]}, "run_times": {"this_property": ["Our DFT code, r²SCAN single point with Bader charges (32 atoms, 90 k-points): 10 s on 16 vCPUs (AMD EPYC)."]}}